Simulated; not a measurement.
{"formula": "Cs2CuPdO4", "space_group": "Amm2", "property": "Bader charges", "method": {"name": "r²SCAN+U (U = 3 eV on Cu), with Bader's analysis of the density", "program": "our DFT code", "known_error": "In our tests on over 100 crystals, our DFT code's and VASP's mean charges of an element differed by 0.01 e in the median, and by about 0.3 e at most, in perchlorates, where our DFT code's match a calculation with all the electrons."}, "notes": ["A Bader charge is not an oxidation state: in a salt it's usually smaller, and in an alloy it also counts how the atoms share the space.", "Our own script averages the atoms' charges, and gives any maximum of the density on a bond between two like atoms of a non-metal or metalloid to those atoms.", "Electrons between the atoms, as in an electride, count as an atom's unless the density has a maximum there.", "The remaining notes are on the crystal's structure and ground state.", "r²SCAN+U can choose the wrong magnetic order, or give one to a crystal that really has none."], "caution": "The crystal's structure or ground state is in some doubt; see the notes after the results.", "structure": {"cell": {"a": 5.704, "b": 5.267, "c": 12.265}, "sites": [["Cs", "2a", 0, 0, 0], ["Cs", "2b", 0.5, 0, 0.3729], ["Cu", "2a", 0, 0, 0.685], ["Pd", "2b", 0.5, 0, 0.681], ["O", "4c", 0.2293, 0, 0.5812], ["O", "4c", 0.2364, 0, 0.7851]], "relaxed_in": "r²SCAN+U (U = 3 eV on Cu)", "starting_structure": "a calculated one from the Open Quantum Materials Database"}, "values": {"mean_charges_e": {"Cs": 0.87, "Cu": 1.21, "Pd": 0.98, "O": -0.98}, "mean_basin_volumes_Å3": {"Cs": 37.0, "Cu": 12.6, "Pd": 21.0, "O": 16.0}}, "ground_state": {"method": "r²SCAN+U", "program": "our DFT code", "energy_above_hull_meV_per_atom": 61, "magnetic_order": "ferromagnetic", "kind_of_order_is_decided_in_this_method": false}, "notes_on_the_results": {"notes": ["The basins leave out 7% of the cell, where the density is under 0.001 electrons per bohr³.", "The remaining notes are on the crystal's structure and ground state.", "The magnetic order is undecided, since the lowest states are too close to rank with confidence.", "The crystal comes out as a metal with its U, which suits insulators: a U favours moments, and an order of charges or orbitals that would open a gap can be missed."]}, "run_times": {"this_property": ["Our DFT code, r²SCAN+U single point with Bader charges (8 atoms, 480 k-points, spin-polarised): 37 s on 16 vCPUs (Intel Xeon)."]}}